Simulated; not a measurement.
{"formula": "AuAlS2", "space_group": "Cc", "property": "spin–orbit splittings at the band edges", "method": {"name": "r²SCAN with spin–orbit coupling", "program": "dft", "known_error": "In our tests on 11 semiconductors with no atom heavier than tellurium, r²SCAN's split-off energies were typically 5% under the measured ones (in Carrier and Wei, arXiv:cond-mat/0403409), while its gaps are usually too narrow, and its spin splittings have had only one test against measurement (Sakano et al., arXiv:1205.3005)."}, "notes": ["The bands, and so the gap, were made self-consistent with spin–orbit coupling, with no atom moved.", "Coordinates of k are in the reciprocal axes of the conventional cell.", "The remaining notes are on the crystal's structure and ground state.", "The gap in r²SCAN is typically 20 to 30% too narrow, by our tests.", "With spin–orbit coupling a gap in r²SCAN is usually too narrow, so it needn't be nearer the real one than the gap without."], "structure": {"cell": {"a": 8.573, "b": 8.723, "c": 6.221, "beta": 131.4}, "sites": [["Au", "4a", 0, 0.0078, 0], ["Al", "4a", 0.0993, 0.3806, 0.4809], ["S", "4a", 0.1665, 0.3824, 0.1833], ["S", "4a", 0.265, 0.171, 0.7728]], "relaxed_in": "r²SCAN", "starting_structure": "a calculated one from the Alexandria database"}, "values": {"r²SCAN_gap_without_the_coupling_eV": 1.73, "r²SCAN_gap_with_the_coupling_eV": 1.55, "valence_top_at": "near k = (0.03, 1, 0.01)", "conduction_bottom_at": "near k = (0.03, 0, −0.02)", "valence_spin_splitting_meV": 18, "valence_spin_splitting_coefficient_α_eV_Å": 0.36, "conduction_spin_splitting_meV": 38, "conduction_spin_splitting_coefficient_α_eV_Å": 0.87}, "ground_state": {"method": "r²SCAN", "program": "dft", "energy_above_hull_meV_per_atom": 70, "magnetic_order": "none"}, "notes_on_the_results": {"notes": ["Without the coupling, neither edge is a threefold level that lies clear of the other bands, so no split-off energy is given.", "Spins at the valence edge: the band's two branches lie 18 meV apart. The edge lies 0.038 Å⁻¹ from the zone-boundary point k = (0, 1, 0), where time reversal makes them meet, and 4.1 meV higher than the band there. Near that point they part by 2αk, with a linear coefficient α of 0.36 eV Å along [1 0 3], 0.09 along [0 1 0], and next to nothing at right angles to both. The edge's offset is partly in a direction with less splitting, and parts the levels only as 0.025 Å⁻¹ would at the largest α. The spins keep mostly to one axis, along [0 1 0]. Their component along it makes up 95% of their squared length, with each direction of k weighted by its splitting squared. Rashba's pattern makes up 69% of the spins' squared length, with the same weights.", "Spins at the conduction edge: the band's two branches lie 38 meV apart. The edge lies 0.023 Å⁻¹ from Γ, where time reversal makes them meet, and 10 meV lower than the band there. Near Γ they part by 2αk, with a linear coefficient α of 0.87 eV Å roughly along [0 0 1] and next to nothing across it. The spins keep mostly to one axis, along [0 1 0]. Their component along it makes up 100% of their squared length, with each direction of k weighted by its splitting squared. Rashba's pattern makes up 50% of the spins' squared length, with the same weights.", "The remaining notes are on the crystal's structure and ground state.", "The crystal lies 70 meV per atom above another structure of this formula, one from OQMD in space group R-3m."]}, "run_times": {"this_property": ["r²SCAN+SOC single point with band energies (8 atoms, 60 k-points, with a search for the band edges over many further k-points): 23 s on 16 vCPUs (Intel Xeon)."]}}